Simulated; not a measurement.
{"formula": "SrCoCl4", "space_group": "I4_1/a", "property": "relaxed structure and formation energy", "method": {"name": "r²SCAN+U+rVV10 (U = 2.3 eV on Co)", "program": "dft", "known_error": "On oxides and halides with a U in our tests, it missed measured formation enthalpies by 0.03 eV per atom and volumes by 2% on average. Its competing phases and elements may have used any of our builds. Put on one zero, their energies agreed within 0.13 meV per atom in nine of ten, but about one magnetic run in fifty ended in another state."}, "notes": ["A learned potential took the relaxation's first steps, and DFT finished it. No distortion of lower symmetry was looked for, except any that an order of spins or orbitals brings, so the crystal may be unstable against one.", "The hull is built from a list of measured and predicted phases of these elements, in the same method. Most of those were relaxed by a learned potential and then loosely by DFT, which in a few left the potential's cell as it was.", "The energies of the metals with a U, and of O₂, F₂ and Cl₂, each have a shift that is fitted to measured formation enthalpies.", "Our list of phases has no other structure of this formula, so none was compared.", "In our tests on five chlorides and bromides, the gap in r²SCAN with a U was up to 1.5 eV too narrow.", "r²SCAN+U+rVV10 can choose the wrong magnetic order, or give one to a crystal that really has none."], "caution": "Some of these results are doubtful; see the notes after them.", "values": {"formation_energy_eV_per_atom": -1.935, "energy_above_hull_meV_per_atom": 24, "band_gap_eV": 3.72, "gap_is_direct": true, "least_direct_gap_eV": 3.72, "density_g_per_cm3": 3.2, "volume_Å3_per_atom": 24.96, "magnetic_order": "antiferromagnetic", "kind_of_order_is_decided_in_this_method": true, "net_moment_μB_per_formula_unit": 0.0, "dimensions_of_bonding": 3, "is_polar": false, "nearest_neighbours_Å": {"Co–Cl": 2.29, "Sr–Cl": 2.96}, "neighbours": {"Sr": "8 Cl (4 at 2.96 and 4 at 3.03 Å) [SrCl₈ triangular dodecahedron]", "Co": "4 Cl at 2.29 Å [CoCl₄ tetrahedron, angles 105 to 118°]", "Cl": "1 Co at 2.29 Å and 2 Sr at 2.96 and 3.03 Å"}, "lowest_mixture_of_other_formulas": [{"formula": "CoCl2", "space_group": "R-3m", "share_of_atoms": 0.5, "formation_energy_eV_per_atom": -1.06, "structure_is_from": "the Materials Project"}, {"formula": "SrCl2", "space_group": "Pnma", "share_of_atoms": 0.5, "formation_energy_eV_per_atom": -2.857, "structure_is_by_analogy": true}], "energy_above_that_mixture_meV_per_atom": 24}, "structure": {"origin_choice": 2, "cell": {"a": 6.491, "c": 14.219}, "sites": [["Sr", "4a", 0, 0.25, 0.125], ["Co", "4b", 0, 0.25, 0.625], ["Cl", "16f", 0.16, 0.0075, 0.2921]], "relaxed_in": "r²SCAN+U+rVV10 (U = 2.3 eV on Co)", "before_relaxation": {"source": "a calculated one, made by putting other elements into a structure from the Materials Project or the Crystallography Open Database and relaxing it with the learned potential PET-OMat", "space_group": "I4_1/a", "origin_choice": 2, "cell": {"a": 6.548, "c": 14.536}, "sites": [["Sr", "4a", 0, 0.25, 0.125], ["Co", "4b", 0, 0.25, 0.625], ["Cl", "16f", 0.1526, 0.0085, 0.2953]]}}, "notes_on_the_results": {"notes": ["Through its 8 Cl, Sr shares edges with 4 Sr, and corners with 8 Co. Through its 4 Cl, Co shares corners with 8 Sr.", "The formation energy is relative to fcc Sr (ferromagnetic in r²SCAN+rVV10, unlike the real metal; the moments lower that metal by about 8 meV per Sr atom), Co's fitted energy and Cl₂'s fitted energy.", "The SrCl₂ in the mixture lies 9 meV per atom below a measured form, which is in space group Fm-3m (COD 1541509).", "Occupations of the d shells' natural orbitals, out of 1 for each spin, with U = 2.3 eV on Co: Co, majority 1.00 × 5 and minority 0.99 × 2, 0.12, 0.09 × 2.", "The electrons with a U may settle in several states, and this is the lowest that a search found in this cell.", "The band gap is direct, at the zone-boundary point k = (0.5, 0.5, 0). The valence bands are as high at a point near k = (0.1, 0.5, 0.08), to within 0.01 eV. Here k is in the reciprocal axes of the conventional cell."]}, "run_times": {"relaxation_and_ground_state": ["r²SCAN+U+rVV10 single point, 8 runs (12 atoms, spin-polarised): from 11 s (32 k-points) to 21 s (4×4×4 k-mesh, light settings) on 4 vCPUs (Intel Xeon), summing to 2.2 min.", "r²SCAN+U+rVV10 single point, 6 runs (spin-polarised): from 7 s (24 atoms, 16 k-points, light settings) to 20 s (24 atoms, 32 k-points, light settings) on 16 vCPUs, summing to 72 s.", "r²SCAN+U+rVV10 search for the lowest filling of the orbitals, 2 runs (12 atoms, 9 k-points, spin-polarised, light settings): 14 to 48 s each on 4 vCPUs (AMD EPYC).", "r²SCAN+U+rVV10 relaxation (12 atoms, 32 k-points, spin-polarised, 5 steps): 11 s on 16 vCPUs (AMD EPYC).", "r²SCAN+U+rVV10 single point (12 atoms, 32 k-points, light settings): 25 s on 4 vCPUs (Intel Xeon).", "r²SCAN+U+rVV10 single point with band energies, 2 runs (12 atoms, 128 k-points, spin-polarised): 12 s (bands at 48 k-points) and 32 s (bands at 49 k-points) on 16 vCPUs.", "Together these used 48 vCPU-minutes."]}}